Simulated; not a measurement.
{"material": "amorphous B₀.₆Ta₀.₄O₁.₉ on 4H-SiC", "family": "amorphous insulators on GaN and silicon carbide", "design": {"channel": "4H-SiC", "host": "B", "guest": "Ta", "share": 0.4, "nitrogen": 0}, "what": "one periodic stack of amorphous B₀.₆Ta₀.₄O₁.₉ and 4H-SiC(0001), with two interfaces", "formula": "Ta15B23C120H24O84Si120", "method": "Quenched from the melt with the learned potential PET-MAD, and partly relaxed in r²SCAN with the channel's inner planes held. The barriers use this stack's line-up, HSE06 edges for the channel, and dielectric-dependent PBE0 edges for the vibrating glass. The channel is two mirrored halves, whose backs are capped with hydrogen and face each other across a gap.", "check_against_measurements": {"summary": "Barriers for holes were compared with 18 photoemission values from three groups, mostly of simple oxides on GaN. A change of insulator within one group's values was 0.63 eV off, against 1.03 eV for predicting no change, but among the metal oxides alone it was hardly better than predicting no change. Barriers for electrons failed the same check (1.6 eV off, no better than no change), and oxynitrides, the interface's own dipole and the other properties are unchecked.", "properties": {"barrier for holes": {"bar": "missed, with an error in a change of 0.63 eV, where 0.5 was allowed and predicting no change gives 1.03", "least_change_taken_as_resolved": "0.65 eV"}}, "failed": {"barrier for electrons": "an error in a change of 1.63 eV, against a bar of 0.50 and 1.60 for predicting no change"}}, "caveats": ["The hybrid's gaps of these glasses can miss those of real films by about 2 eV either way. Silica's is 9.9 eV against a measured 8.9 (Afanas'ev and Stesmans, 2000), and MgO's barriers on GaN are 2.3 eV for holes and 0.1 for electrons, against a measured 1.2 and 2.8 (Supardan and colleagues, 2019)."], "caution": "Some of these results are doubtful; see the notes after them.", "quench_ps": 13.8, "barriers_ev": {"electrons": 1.505, "holes": 2.131}, "r2scan_gap_at_one_k_point_ev": 2.398, "largest_force_left_ev_angstrom": 0.048, "structure_from_learned_potential": {"lattice_angstrom": [[9.228, 5.328, 0.0], [-9.228, 5.328, 0.0], [0.0, 0.0, 45.02]], "sites_fractional": [["Si", 0.0002, 0.51, 0.6111], ["Si", 0.1649, 0.8415, 0.6072], ["Si", 0.9943, 0.0015, 0.6108], ["Si", 0.1687, 0.3423, 0.6092], ["Si", 0.3307, 0.6668, 0.6077], ["Si", 0.3367, 0.1706, 0.6081], ["Si", 0.5015, 0.5043, 0.6075], ["Si", 0.6646, 0.8381, 0.609], ["Si", 0.49, 0.9961, 0.6094], ["Si", 0.6646, 0.3313, 0.6068], ["Si", 0.83, 0.6745, 0.6104], ["Si", 0.8273, 0.1714, 0.6084], ["C", 0.1652, 0.6711, 0.595], ["C", 0.3323, 0.0045, 0.5934], ["C", 0.1654, 0.1702, 0.5973], ["C", 0.3345, 0.5028, 0.5939], ["C", 0.4967, 0.8341, 0.5951], ["C", 0.5016, 0.3377, 0.5939], ["C", 0.6652, 0.6714, 0.5946], ["C", 0.8317, 0.0059, 0.5952], ["C", 0.6595, 0.1636, 0.594], ["C", 0.8316, 0.5044, 0.5966], ["C", 0.9958, 0.8369, 0.5948], ["C", 0.9988, 0.3398, 0.5963], ["Si", 0.1659, 0.6669, 0.5529], ["Si", 0.3336, 0.0009, 0.5523], ["Si", 0.1659, 0.1668, 0.5537], ["Si", 0.3337, 0.5004, 0.5524], ["Si", 0.4995, 0.8336, 0.553], ["Si", 0.5004, 0.334, 0.5523], ["Si", 0.6666, 0.6676, 0.5528], ["Si", 0.8333, 0.0011, 0.5532], ["Si", 0.6649, 0.1653, 0.5525], ["Si", 0.8336, 0.5014, 0.5535], ["Si", 0.9988, 0.8339, 0.553], ["Si", 0.9999, 0.3349, 0.5535], ["C", 0.1667, 0.5, 0.5389], ["C", 0.3333, 0.8333, 0.5389], ["C", 0.1667, 1.0, 0.5389], ["C", 0.3333, 0.3333, 0.5389], ["C", 0.5, 0.6667, 0.5389], ["C", 0.5, 0.1667, 0.5389], ["C", 0.6667, 0.5, 0.5389], ["C", 0.8333, 0.8333, 0.5389], ["C", 0.6667, 1.0, 0.5389], ["C", 0.8333, 0.3333, 0.5389], ["C", 0.0, 0.6667, 0.5389], ["C", 0.0, 0.1667, 0.5389], ["Si", 0.1667, 0.5, 0.4969], ["Si", 0.3333, 0.8333, 0.4969], ["Si", 0.1667, 1.0, 0.4969], ["Si", 0.3333, 0.3333, 0.4969], ["Si", 0.5, 0.6667, 0.4969], ["Si", 0.5, 0.1667, 0.4969], ["Si", 0.6667, 0.5, 0.4969], ["Si", 0.8333, 0.8333, 0.4969], ["Si", 0.6667, 1.0, 0.4969], ["Si", 0.8333, 0.3333, 0.4969], ["Si", 0.0, 0.6667, 0.4969], ["Si", 0.0, 0.1667, 0.4969], ["C", 0.1667, 0.6667, 0.4829], ["C", 0.3333, 0.0, 0.4829], ["C", 0.1667, 0.1667, 0.4829], ["C", 0.3333, 0.5, 0.4829], ["C", 0.5, 0.8333, 0.4829], ["C", 0.5, 0.3333, 0.4829], ["C", 0.6667, 0.6667, 0.4829], ["C", 0.8333, 0.0, 0.4829], ["C", 0.6667, 0.1667, 0.4829], ["C", 0.8333, 0.5, 0.4829], ["C", 0.0, 0.8333, 0.4829], ["C", 0.0, 0.3333, 0.4829], ["Si", 0.1667, 0.6667, 0.4409], ["Si", 0.3333, 0.0, 0.4409], ["Si", 0.1667, 0.1667, 0.4409], ["Si", 0.3333, 0.5, 0.4409], ["Si", 0.5, 0.8333, 0.4409], ["Si", 0.5, 0.3333, 0.4409], ["Si", 0.6667, 0.6667, 0.4409], ["Si", 0.8333, 0.0, 0.4409], ["Si", 0.6667, 0.1667, 0.4409], ["Si", 0.8333, 0.5, 0.4409], ["Si", 0.0, 0.8333, 0.4409], ["Si", 0.0, 0.3333, 0.4409], ["C", 1.0, 0.5, 0.4271], ["C", 0.1667, 0.8333, 0.4271], ["C", 0.0, 0.0, 0.4271], ["C", 0.1667, 0.3333, 0.4271], ["C", 0.3333, 0.6667, 0.4271], ["C", 0.3333, 0.1667, 0.4271], ["C", 0.5, 0.5, 0.4271], ["C", 0.6667, 0.8333, 0.4271], ["C", 0.5, 1.0, 0.4271], ["C", 0.6667, 0.3333, 0.4271], ["C", 0.8333, 0.6667, 0.4271], ["C", 0.8333, 0.1667, 0.4271], ["Si", 1.0, 0.5, 0.385], ["Si", 0.1667, 0.8333, 0.385], ["Si", 0.0, 0.0, 0.385], ["Si", 0.1667, 0.3333, 0.385], ["Si", 0.3333, 0.6667, 0.385], ["Si", 0.3333, 0.1667, 0.385], ["Si", 0.5, 0.5, 0.385], ["Si", 0.6667, 0.8333, 0.385], ["Si", 0.5, 1.0, 0.385], ["Si", 0.6667, 0.3333, 0.385], ["Si", 0.8333, 0.6667, 0.385], ["Si", 0.8333, 0.1667, 0.385], ["C", 0.1667, 0.6667, 0.371], ["C", 0.3333, 0.0, 0.371], ["C", 0.1667, 0.1667, 0.371], ["C", 0.3333, 0.5, 0.371], ["C", 0.5, 0.8333, 0.371], ["C", 0.5, 0.3333, 0.371], ["C", 0.6667, 0.6667, 0.371], ["C", 0.8333, 0.0, 0.371], ["C", 0.6667, 0.1667, 0.371], ["C", 0.8333, 0.5, 0.371], ["C", 0.0, 0.8333, 0.371], ["C", 0.0, 0.3333, 0.371], ["H", 0.1667, 0.6667, 0.3472], ["H", 0.3333, 0.0, 0.3472], ["H", 0.1667, 0.1667, 0.3472], ["H", 0.3333, 0.5, 0.3472], ["H", 0.5, 0.8333, 0.3472], ["H", 0.5, 0.3333, 0.3472], ["H", 0.6667, 0.6667, 0.3472], ["H", 0.8333, 0.0, 0.3472], ["H", 0.6667, 0.1667, 0.3472], ["H", 0.8333, 0.5, 0.3472], ["H", 0.0, 0.8333, 0.3472], ["H", 0.0, 0.3333, 0.3472], ["Si", 0.9986, 0.5003, 0.0005], ["Si", 0.1628, 0.8305, 0.0018], ["Si", 0.0059, 0.0003, 0.9998], ["Si", 0.1639, 0.3352, 0.0006], ["Si", 0.3314, 0.6723, 0.9999], ["Si", 0.3342, 0.1693, 0.0019], ["Si", 0.4947, 0.4945, 0.0], ["Si", 0.6712, 0.838, 0.9992], ["Si", 0.5, 0.002, 0.9994], ["Si", 0.6707, 0.3386, 1.0], ["Si", 0.8341, 0.6656, 0.0017], ["Si", 0.8382, 0.1718, 0.9984], ["C", 0.1649, 0.6658, 0.015], ["C", 0.3326, 0.0004, 0.014], ["C", 0.1677, 0.1697, 0.0143], ["C", 0.3334, 0.5034, 0.0129], ["C", 0.5026, 0.8365, 0.0133], ["C", 0.5021, 0.335, 0.0145], ["C", 0.6634, 0.6651, 0.0124], ["C", 0.8378, 0.0038, 0.0129], ["C", 0.6679, 0.1683, 0.0123], ["C", 0.8342, 0.5007, 0.0154], ["C", 0.9985, 0.8329, 0.0152], ["C", 0.9995, 0.3353, 0.0147], ["Si", 0.1661, 0.6661, 0.0564], ["Si", 0.3334, 1.0, 0.0561], ["Si", 0.1663, 0.167, 0.0561], ["Si", 0.3334, 0.5008, 0.0557], ["Si", 0.5007, 0.8341, 0.0556], ["Si", 0.5008, 0.3341, 0.0563], ["Si", 0.6655, 0.6661, 0.0555], ["Si", 0.8343, 0.0011, 0.0553], ["Si", 0.6671, 0.1669, 0.0553], ["Si", 0.8337, 0.5, 0.0565], ["Si", 0.9998, 0.8333, 0.0565], ["Si", 0.9996, 0.3335, 0.0561], ["C", 0.1667, 0.5, 0.0698], ["C", 0.3333, 0.8333, 0.0698], ["C", 0.1667, 1.0, 0.0698], ["C", 0.3333, 0.3333, 0.0698], ["C", 0.5, 0.6667, 0.0698], ["C", 0.5, 0.1667, 0.0698], ["C", 0.6667, 0.5, 0.0698], ["C", 0.8333, 0.8333, 0.0698], ["C", 0.6667, 1.0, 0.0698], ["C", 0.8333, 0.3333, 0.0698], ["C", 0.0, 0.6667, 0.0698], ["C", 0.0, 0.1667, 0.0698], ["Si", 0.1667, 0.5, 0.1119], ["Si", 0.3333, 0.8333, 0.1119], ["Si", 0.1667, 1.0, 0.1119], ["Si", 0.3333, 0.3333, 0.1119], ["Si", 0.5, 0.6667, 0.1119], ["Si", 0.5, 0.1667, 0.1119], ["Si", 0.6667, 0.5, 0.1119], ["Si", 0.8333, 0.8333, 0.1119], ["Si", 0.6667, 1.0, 0.1119], ["Si", 0.8333, 0.3333, 0.1119], ["Si", 0.0, 0.6667, 0.1119], ["Si", 0.0, 0.1667, 0.1119], ["C", 0.1667, 0.6667, 0.1259], ["C", 0.3333, 0.0, 0.1259], ["C", 0.1667, 0.1667, 0.1259], ["C", 0.3333, 0.5, 0.1259], ["C", 0.5, 0.8333, 0.1259], ["C", 0.5, 0.3333, 0.1259], ["C", 0.6667, 0.6667, 0.1259], ["C", 0.8333, 0.0, 0.1259], ["C", 0.6667, 0.1667, 0.1259], ["C", 0.8333, 0.5, 0.1259], ["C", 0.0, 0.8333, 0.1259], ["C", 0.0, 0.3333, 0.1259], ["Si", 0.1667, 0.6667, 0.1678], ["Si", 0.3333, 0.0, 0.1678], ["Si", 0.1667, 0.1667, 0.1678], ["Si", 0.3333, 0.5, 0.1678], ["Si", 0.5, 0.8333, 0.1678], ["Si", 0.5, 0.3333, 0.1678], ["Si", 0.6667, 0.6667, 0.1678], ["Si", 0.8333, 0.0, 0.1678], ["Si", 0.6667, 0.1667, 0.1678], ["Si", 0.8333, 0.5, 0.1678], ["Si", 0.0, 0.8333, 0.1678], ["Si", 0.0, 0.3333, 0.1678], ["C", 1.0, 0.5, 0.1816], ["C", 0.1667, 0.8333, 0.1816], ["C", 0.0, 0.0, 0.1816], ["C", 0.1667, 0.3333, 0.1816], ["C", 0.3333, 0.6667, 0.1816], ["C", 0.3333, 0.1667, 0.1816], ["C", 0.5, 0.5, 0.1816], ["C", 0.6667, 0.8333, 0.1816], ["C", 0.5, 1.0, 0.1816], ["C", 0.6667, 0.3333, 0.1816], ["C", 0.8333, 0.6667, 0.1816], ["C", 0.8333, 0.1667, 0.1816], ["Si", 1.0, 0.5, 0.2237], ["Si", 0.1667, 0.8333, 0.2237], ["Si", 0.0, 0.0, 0.2237], ["Si", 0.1667, 0.3333, 0.2237], ["Si", 0.3333, 0.6667, 0.2237], ["Si", 0.3333, 0.1667, 0.2237], ["Si", 0.5, 0.5, 0.2237], ["Si", 0.6667, 0.8333, 0.2237], ["Si", 0.5, 1.0, 0.2237], ["Si", 0.6667, 0.3333, 0.2237], ["Si", 0.8333, 0.6667, 0.2237], ["Si", 0.8333, 0.1667, 0.2237], ["C", 0.1667, 0.6667, 0.2377], ["C", 0.3333, 0.0, 0.2377], ["C", 0.1667, 0.1667, 0.2377], ["C", 0.3333, 0.5, 0.2377], ["C", 0.5, 0.8333, 0.2377], ["C", 0.5, 0.3333, 0.2377], ["C", 0.6667, 0.6667, 0.2377], ["C", 0.8333, 0.0, 0.2377], ["C", 0.6667, 0.1667, 0.2377], ["C", 0.8333, 0.5, 0.2377], ["C", 0.0, 0.8333, 0.2377], ["C", 0.0, 0.3333, 0.2377], ["H", 0.1667, 0.6667, 0.2615], ["H", 0.3333, 0.0, 0.2615], ["H", 0.1667, 0.1667, 0.2615], ["H", 0.3333, 0.5, 0.2615], ["H", 0.5, 0.8333, 0.2615], ["H", 0.5, 0.3333, 0.2615], ["H", 0.6667, 0.6667, 0.2615], ["H", 0.8333, 0.0, 0.2615], ["H", 0.6667, 0.1667, 0.2615], ["H", 0.8333, 0.5, 0.2615], ["H", 0.0, 0.8333, 0.2615], ["H", 0.0, 0.3333, 0.2615], ["O", 0.3168, 0.6462, 0.6442], ["Ta", 0.8132, 0.8389, 0.6726], ["O", 0.8784, 0.3805, 0.9113], ["O", 0.7007, 0.4783, 0.9072], ["O", 0.7623, 0.366, 0.7353], ["O", 0.1958, 0.111, 0.8371], ["O", 0.9106, 0.2344, 0.7631], ["O", 0.6597, 0.3089, 0.6444], ["O", 0.37, 0.188, 0.6438], ["O", 0.4342, 0.2992, 0.9195], ["O", 0.2353, 0.5185, 0.6883], ["O", 0.2437, 0.9389, 0.9198], ["O", 0.9794, 0.1409, 0.8065], ["B", 0.7128, 0.7855, 0.9389], ["O", 0.409, 0.9893, 0.8445], ["Ta", 0.8354, 0.5131, 0.9375], ["O", 0.5124, 0.8857, 0.8086], ["O", 0.6726, 0.841, 0.6448], ["B", 0.2649, 0.163, 0.8101], ["O", 0.5694, 0.0601, 0.7422], ["O", 0.9557, 0.5091, 0.8624], ["Ta", 0.0377, 0.8797, 0.9308], ["O", 0.5955, 0.9783, 0.8595], ["O", 0.4636, 0.9747, 0.6455], ["B", 0.5477, 0.7194, 0.7206], ["Ta", 0.8359, 0.4332, 0.8241], ["B", 0.7439, 0.2516, 0.6596], ["O", 0.1124, 0.491, 0.8999], ["O", 0.8861, 0.0169, 0.7018], ["O", 0.8383, 0.8393, 0.9244], ["O", 0.1216, 0.8926, 0.7535], ["B", 0.9517, 0.2128, 0.8283], ["B", 0.5024, 0.9414, 0.8345], ["O", 0.1194, 0.0847, 0.7142], ["B", 0.8979, 0.1092, 0.7787], ["O", 0.7552, 0.2658, 0.6887], ["O", 0.2494, 0.3909, 0.867], ["Ta", 0.7286, 0.2211, 0.7612], ["O", 0.5829, 0.8453, 0.737], ["B", 0.0139, 0.5829, 0.6765], ["O", 0.1543, 0.3377, 0.9647], ["Ta", 0.5649, 0.3131, 0.8854], ["O", 0.8404, 0.6594, 0.9656], ["B", 0.3034, 0.4035, 0.7922], ["O", 0.984, 0.6853, 0.9193], ["O", 0.4241, 0.5951, 0.7289], ["Ta", 0.0326, 0.0513, 0.8604], ["B", 0.2795, 0.6125, 0.8157], ["O", 0.3353, 0.3075, 0.8053], ["Ta", 0.216, 0.4616, 0.7292], ["O", 0.2172, 0.6557, 0.7949], ["B", 0.3918, 0.436, 0.8636], ["O", 0.3212, 0.6937, 0.9644], ["O", 0.9848, 0.4922, 0.964], ["Ta", 0.3045, 0.883, 0.675], ["O", 0.1581, 0.8211, 0.9656], ["O", 0.6848, 0.3646, 0.9641], ["O", 0.4474, 0.3461, 0.8602], ["O", 0.4335, 0.8856, 0.7047], ["B", 0.5296, 0.9317, 0.7279], ["O", 0.6506, 0.4183, 0.695], ["O", 0.7793, 0.5868, 0.8227], ["O", 0.1768, 0.8651, 0.6424], ["Ta", 0.9516, 0.8816, 0.7379], ["B", 0.1473, 0.9378, 0.7828], ["O", 0.7366, 0.0377, 0.7868], ["B", 0.9801, 0.4645, 0.8879], ["O", 0.0122, 0.1874, 0.912], ["O", 0.9657, 0.5383, 0.7899], ["O", 0.0473, 0.8558, 0.8036], ["O", 0.6821, 0.8031, 0.8038], ["O", 0.926, 0.3201, 0.8227], ["B", 0.7746, 0.3966, 0.7037], ["O", 0.5074, 0.4948, 0.6449], ["O", 0.6892, 0.8505, 0.9634], ["Ta", 0.0147, 0.3174, 0.935], ["O", 0.2623, 0.0715, 0.7886], ["B", 0.0183, 0.1352, 0.7085], ["O", 0.3763, 0.7749, 0.9051], ["O", 0.9105, 0.5206, 0.6968], ["O", 0.0735, 0.9898, 0.8956], ["O", 0.3317, 0.5213, 0.8094], ["Ta", 0.84, 0.7659, 0.807], ["B", 0.4647, 0.5502, 0.9362], ["O", 0.3473, 0.1872, 0.9658], ["O", 0.2464, 0.3793, 0.7644], ["O", 0.6431, 0.7313, 0.6991], ["O", 0.9711, 0.9874, 0.6467], ["O", 0.8061, 0.1867, 0.6442], ["B", 0.246, 0.513, 0.6591], ["O", 0.8219, 0.6939, 0.6463], ["B", 0.6454, 0.9056, 0.799], ["O", 0.8287, 0.7338, 0.764], ["Ta", 0.3327, 0.8509, 0.9388], ["O", 0.3446, 0.2779, 0.6976], ["O", 0.6923, 0.2941, 0.796], ["O", 0.3432, 0.513, 0.9227], ["Ta", 0.3167, 0.5942, 0.8827], ["O", 0.0651, 0.2748, 0.7133], ["O", 0.5961, 0.6592, 0.9296], ["O", 0.189, 0.3792, 0.6451], ["B", 0.0957, 0.5774, 0.7777], ["O", 0.0008, 0.5236, 0.6475], ["O", 0.1198, 0.5445, 0.7487], ["Ta", 0.4989, 0.3479, 0.6692], ["O", 0.4821, 0.5832, 0.8694], ["O", 0.8918, 0.8805, 0.8447], ["B", 0.2541, 0.1318, 0.7023], ["O", 0.0343, 0.9917, 0.9646], ["O", 0.4638, 0.4527, 0.9615], ["B", 0.506, 0.0321, 0.8686], ["O", 0.2941, 0.0329, 0.6953], ["O", 0.9534, 0.1745, 0.8572], ["O", 0.6864, 0.3275, 0.8543], ["O", 0.4847, 0.9931, 0.9626], ["O", 0.5163, 0.1146, 0.8922], ["O", 0.9195, 0.7896, 0.701], ["O", 0.1421, 0.7037, 0.6854], ["B", 0.4128, 0.3035, 0.9478], ["O", 0.8584, 0.1924, 0.9624], ["O", 0.2877, 0.6566, 0.8449], ["O", 0.9327, 0.0185, 0.7615]]}, "structure_after_r2scan": {"lattice_angstrom": [[9.228, 5.328, 0.0], [-9.228, 5.328, 0.0], [0.0, 0.0, 45.02]], "sites_fractional": [["Si", 0.9995, 0.507, 0.6111], ["Si", 0.1652, 0.8389, 0.6072], ["Si", 0.9953, 0.9986, 0.6103], ["Si", 0.1682, 0.3402, 0.6092], ["Si", 0.3303, 0.6647, 0.6079], ["Si", 0.3361, 0.1681, 0.6079], ["Si", 0.5011, 0.5017, 0.6078], ["Si", 0.6656, 0.8363, 0.6091], ["Si", 0.4904, 0.9941, 0.6092], ["Si", 0.6645, 0.3293, 0.6068], ["Si", 0.8311, 0.6727, 0.6106], ["Si", 0.8277, 0.1693, 0.6082], ["C", 0.165, 0.6687, 0.595], ["C", 0.3322, 0.0024, 0.5934], ["C", 0.1655, 0.1688, 0.5972], ["C", 0.3347, 0.5012, 0.5941], ["C", 0.4972, 0.832, 0.5953], ["C", 0.5014, 0.3357, 0.594], ["C", 0.6654, 0.6691, 0.595], ["C", 0.8322, 0.0041, 0.5952], ["C", 0.6596, 0.162, 0.5939], ["C", 0.8314, 0.5025, 0.5967], ["C", 0.9968, 0.8345, 0.5946], ["C", 0.9988, 0.3377, 0.5963], ["Si", 0.1659, 0.6665, 0.553], ["Si", 0.3335, 0.0006, 0.5524], ["Si", 0.1659, 0.1666, 0.5537], ["Si", 0.3339, 0.5003, 0.5525], ["Si", 0.4996, 0.833, 0.5531], ["Si", 0.5005, 0.3338, 0.5524], ["Si", 0.6666, 0.6671, 0.5531], ["Si", 0.8332, 0.0007, 0.5533], ["Si", 0.6646, 0.1649, 0.5525], ["Si", 0.8335, 0.5011, 0.5536], ["Si", 0.9989, 0.8333, 0.553], ["Si", 1.0, 0.3344, 0.5535], ["C", 0.1667, 0.5, 0.5389], ["C", 0.3333, 0.8333, 0.5389], ["C", 0.1667, 1.0, 0.5389], ["C", 0.3333, 0.3333, 0.5389], ["C", 0.5, 0.6667, 0.5389], ["C", 0.5, 0.1667, 0.5389], ["C", 0.6667, 0.5, 0.5389], ["C", 0.8333, 0.8333, 0.5389], ["C", 0.6667, 1.0, 0.5389], ["C", 0.8333, 0.3333, 0.5389], ["C", 0.0, 0.6667, 0.5389], ["C", 0.0, 0.1667, 0.5389], ["Si", 0.1667, 0.5, 0.4969], ["Si", 0.3333, 0.8333, 0.4969], ["Si", 0.1667, 1.0, 0.4969], ["Si", 0.3333, 0.3333, 0.4969], ["Si", 0.5, 0.6667, 0.4969], ["Si", 0.5, 0.1667, 0.4969], ["Si", 0.6667, 0.5, 0.4969], ["Si", 0.8333, 0.8333, 0.4969], ["Si", 0.6667, 1.0, 0.4969], ["Si", 0.8333, 0.3333, 0.4969], ["Si", 0.0, 0.6667, 0.4969], ["Si", 0.0, 0.1667, 0.4969], ["C", 0.1667, 0.6667, 0.4829], ["C", 0.3333, 0.0, 0.4829], ["C", 0.1667, 0.1667, 0.4829], ["C", 0.3333, 0.5, 0.4829], ["C", 0.5, 0.8333, 0.4829], ["C", 0.5, 0.3333, 0.4829], ["C", 0.6667, 0.6667, 0.4829], ["C", 0.8333, 0.0, 0.4829], ["C", 0.6667, 0.1667, 0.4829], ["C", 0.8333, 0.5, 0.4829], ["C", 0.0, 0.8333, 0.4829], ["C", 0.0, 0.3333, 0.4829], ["Si", 0.1667, 0.6667, 0.4409], ["Si", 0.3333, 0.0, 0.4409], ["Si", 0.1667, 0.1667, 0.4409], ["Si", 0.3333, 0.5, 0.4409], ["Si", 0.5, 0.8333, 0.4409], ["Si", 0.5, 0.3333, 0.4409], ["Si", 0.6667, 0.6667, 0.4409], ["Si", 0.8333, 0.0, 0.4409], ["Si", 0.6667, 0.1667, 0.4409], ["Si", 0.8333, 0.5, 0.4409], ["Si", 0.0, 0.8333, 0.4409], ["Si", 0.0, 0.3333, 0.4409], ["C", 1.0, 0.5, 0.4271], ["C", 0.1667, 0.8333, 0.4271], ["C", 0.0, 0.0, 0.4271], ["C", 0.1667, 0.3333, 0.4271], ["C", 0.3333, 0.6667, 0.4271], ["C", 0.3333, 0.1667, 0.4271], ["C", 0.5, 0.5, 0.4271], ["C", 0.6667, 0.8333, 0.4271], ["C", 0.5, 1.0, 0.4271], ["C", 0.6667, 0.3333, 0.4271], ["C", 0.8333, 0.6667, 0.4271], ["C", 0.8333, 0.1667, 0.4271], ["Si", 1.0, 0.5, 0.385], ["Si", 0.1667, 0.8333, 0.385], ["Si", 0.0, 0.0, 0.385], ["Si", 0.1667, 0.3333, 0.385], ["Si", 0.3333, 0.6667, 0.385], ["Si", 0.3333, 0.1667, 0.385], ["Si", 0.5, 0.5, 0.385], ["Si", 0.6667, 0.8333, 0.385], ["Si", 0.5, 1.0, 0.385], ["Si", 0.6667, 0.3333, 0.385], ["Si", 0.8333, 0.6667, 0.385], ["Si", 0.8333, 0.1667, 0.385], ["C", 0.1667, 0.6667, 0.371], ["C", 0.3333, 0.0, 0.371], ["C", 0.1667, 0.1667, 0.371], ["C", 0.3333, 0.5, 0.371], ["C", 0.5, 0.8333, 0.371], ["C", 0.5, 0.3333, 0.371], ["C", 0.6667, 0.6667, 0.371], ["C", 0.8333, 0.0, 0.371], ["C", 0.6667, 0.1667, 0.371], ["C", 0.8333, 0.5, 0.371], ["C", 0.0, 0.8333, 0.371], ["C", 0.0, 0.3333, 0.371], ["H", 0.1667, 0.6667, 0.3472], ["H", 0.3333, 0.0, 0.3472], ["H", 0.1667, 0.1667, 0.3472], ["H", 0.3333, 0.5, 0.3472], ["H", 0.5, 0.8333, 0.3472], ["H", 0.5, 0.3333, 0.3472], ["H", 0.6667, 0.6667, 0.3472], ["H", 0.8333, 0.0, 0.3472], ["H", 0.6667, 0.1667, 0.3472], ["H", 0.8333, 0.5, 0.3472], ["H", 0.0, 0.8333, 0.3472], ["H", 0.0, 0.3333, 0.3472], ["Si", 0.9995, 0.4959, 0.0001], ["Si", 0.1653, 0.8289, 0.0012], ["Si", 0.0067, 0.9966, 0.9999], ["Si", 0.1642, 0.3304, 1.0], ["Si", 0.3319, 0.6672, 0.9996], ["Si", 0.3349, 0.1656, 0.0018], ["Si", 0.4969, 0.4908, 0.0002], ["Si", 0.6724, 0.8333, 0.9987], ["Si", 0.4999, 0.9976, 0.9989], ["Si", 0.6714, 0.3354, 0.9998], ["Si", 0.8358, 0.6623, 0.0013], ["Si", 0.8366, 0.1659, 0.9988], ["C", 0.1657, 0.6629, 0.0144], ["C", 0.3339, 0.9977, 0.0139], ["C", 0.1684, 0.1666, 0.0142], ["C", 0.3337, 0.4989, 0.0124], ["C", 0.5035, 0.8325, 0.0128], ["C", 0.5028, 0.3314, 0.0146], ["C", 0.665, 0.6619, 0.0123], ["C", 0.8377, 0.9994, 0.0128], ["C", 0.6676, 0.1647, 0.0121], ["C", 0.8356, 0.4977, 0.0151], ["C", 1.0, 0.8297, 0.015], ["C", 0.9999, 0.331, 0.0143], ["Si", 0.1659, 0.6656, 0.0561], ["Si", 0.3335, 0.9995, 0.0559], ["Si", 0.1664, 0.1666, 0.056], ["Si", 0.3333, 0.5, 0.0555], ["Si", 0.5009, 0.8335, 0.0553], ["Si", 0.5009, 0.3334, 0.0563], ["Si", 0.6658, 0.6655, 0.0555], ["Si", 0.8343, 0.0003, 0.0553], ["Si", 0.6668, 0.1662, 0.0552], ["Si", 0.834, 0.4995, 0.0563], ["Si", 0.0, 0.8326, 0.0563], ["Si", 0.9997, 0.3328, 0.0559], ["C", 0.1667, 0.5, 0.0698], ["C", 0.3333, 0.8333, 0.0698], ["C", 0.1667, 1.0, 0.0698], ["C", 0.3333, 0.3333, 0.0698], ["C", 0.5, 0.6667, 0.0698], ["C", 0.5, 0.1667, 0.0698], ["C", 0.6667, 0.5, 0.0698], ["C", 0.8333, 0.8333, 0.0698], ["C", 0.6667, 1.0, 0.0698], ["C", 0.8333, 0.3333, 0.0698], ["C", 0.0, 0.6667, 0.0698], ["C", 0.0, 0.1667, 0.0698], ["Si", 0.1667, 0.5, 0.1119], ["Si", 0.3333, 0.8333, 0.1119], ["Si", 0.1667, 1.0, 0.1119], ["Si", 0.3333, 0.3333, 0.1119], ["Si", 0.5, 0.6667, 0.1119], ["Si", 0.5, 0.1667, 0.1119], ["Si", 0.6667, 0.5, 0.1119], ["Si", 0.8333, 0.8333, 0.1119], ["Si", 0.6667, 1.0, 0.1119], ["Si", 0.8333, 0.3333, 0.1119], ["Si", 0.0, 0.6667, 0.1119], ["Si", 0.0, 0.1667, 0.1119], ["C", 0.1667, 0.6667, 0.1259], ["C", 0.3333, 0.0, 0.1259], ["C", 0.1667, 0.1667, 0.1259], ["C", 0.3333, 0.5, 0.1259], ["C", 0.5, 0.8333, 0.1259], ["C", 0.5, 0.3333, 0.1259], ["C", 0.6667, 0.6667, 0.1259], ["C", 0.8333, 0.0, 0.1259], ["C", 0.6667, 0.1667, 0.1259], ["C", 0.8333, 0.5, 0.1259], ["C", 0.0, 0.8333, 0.1259], ["C", 0.0, 0.3333, 0.1259], ["Si", 0.1667, 0.6667, 0.1678], ["Si", 0.3333, 0.0, 0.1678], ["Si", 0.1667, 0.1667, 0.1678], ["Si", 0.3333, 0.5, 0.1678], ["Si", 0.5, 0.8333, 0.1678], ["Si", 0.5, 0.3333, 0.1678], ["Si", 0.6667, 0.6667, 0.1678], ["Si", 0.8333, 0.0, 0.1678], ["Si", 0.6667, 0.1667, 0.1678], ["Si", 0.8333, 0.5, 0.1678], ["Si", 0.0, 0.8333, 0.1678], ["Si", 0.0, 0.3333, 0.1678], ["C", 1.0, 0.5, 0.1816], ["C", 0.1667, 0.8333, 0.1816], ["C", 0.0, 0.0, 0.1816], ["C", 0.1667, 0.3333, 0.1816], ["C", 0.3333, 0.6667, 0.1816], ["C", 0.3333, 0.1667, 0.1816], ["C", 0.5, 0.5, 0.1816], ["C", 0.6667, 0.8333, 0.1816], ["C", 0.5, 1.0, 0.1816], ["C", 0.6667, 0.3333, 0.1816], ["C", 0.8333, 0.6667, 0.1816], ["C", 0.8333, 0.1667, 0.1816], ["Si", 1.0, 0.5, 0.2237], ["Si", 0.1667, 0.8333, 0.2237], ["Si", 0.0, 0.0, 0.2237], ["Si", 0.1667, 0.3333, 0.2237], ["Si", 0.3333, 0.6667, 0.2237], ["Si", 0.3333, 0.1667, 0.2237], ["Si", 0.5, 0.5, 0.2237], ["Si", 0.6667, 0.8333, 0.2237], ["Si", 0.5, 1.0, 0.2237], ["Si", 0.6667, 0.3333, 0.2237], ["Si", 0.8333, 0.6667, 0.2237], ["Si", 0.8333, 0.1667, 0.2237], ["C", 0.1667, 0.6667, 0.2377], ["C", 0.3333, 0.0, 0.2377], ["C", 0.1667, 0.1667, 0.2377], ["C", 0.3333, 0.5, 0.2377], ["C", 0.5, 0.8333, 0.2377], ["C", 0.5, 0.3333, 0.2377], ["C", 0.6667, 0.6667, 0.2377], ["C", 0.8333, 0.0, 0.2377], ["C", 0.6667, 0.1667, 0.2377], ["C", 0.8333, 0.5, 0.2377], ["C", 0.0, 0.8333, 0.2377], ["C", 0.0, 0.3333, 0.2377], ["H", 0.1667, 0.6667, 0.2615], ["H", 0.3333, 0.0, 0.2615], ["H", 0.1667, 0.1667, 0.2615], ["H", 0.3333, 0.5, 0.2615], ["H", 0.5, 0.8333, 0.2615], ["H", 0.5, 0.3333, 0.2615], ["H", 0.6667, 0.6667, 0.2615], ["H", 0.8333, 0.0, 0.2615], ["H", 0.6667, 0.1667, 0.2615], ["H", 0.8333, 0.5, 0.2615], ["H", 0.0, 0.8333, 0.2615], ["H", 0.0, 0.3333, 0.2615], ["O", 0.3147, 0.6439, 0.6447], ["Ta", 0.8146, 0.8377, 0.6728], ["O", 0.8824, 0.3698, 0.9112], ["O", 0.7091, 0.4664, 0.9061], ["O", 0.7549, 0.3526, 0.7355], ["O", 0.1965, 0.1088, 0.8395], ["O", 0.9039, 0.2216, 0.76], ["O", 0.6573, 0.3043, 0.6445], ["O", 0.3688, 0.1838, 0.6437], ["O", 0.4498, 0.2894, 0.9199], ["O", 0.2365, 0.5139, 0.689], ["O", 0.2421, 0.9028, 0.9158], ["O", 0.9825, 0.1324, 0.8025], ["B", 0.7215, 0.7787, 0.9384], ["O", 0.4202, 0.9653, 0.8479], ["Ta", 0.8402, 0.5087, 0.9371], ["O", 0.5243, 0.8717, 0.8102], ["O", 0.6753, 0.8402, 0.645], ["B", 0.2714, 0.1671, 0.8137], ["O", 0.5647, 0.0437, 0.7423], ["O", 0.9674, 0.492, 0.8619], ["Ta", 0.0462, 0.8764, 0.9315], ["O", 0.6095, 0.9555, 0.8614], ["O", 0.464, 0.971, 0.6453], ["B", 0.5464, 0.7046, 0.72], ["Ta", 0.8506, 0.4283, 0.823], ["B", 0.7407, 0.2454, 0.6594], ["O", 0.117, 0.4722, 0.9004], ["O", 0.8866, 0.0235, 0.6957], ["O", 0.848, 0.8357, 0.9237], ["O", 0.145, 0.8975, 0.7578], ["B", 0.9656, 0.2138, 0.8238], ["B", 0.5142, 0.9201, 0.8369], ["O", 0.1127, 0.0642, 0.7122], ["B", 0.8973, 0.0981, 0.7756], ["O", 0.7488, 0.2561, 0.6886], ["O", 0.2397, 0.3377, 0.8712], ["Ta", 0.7227, 0.2067, 0.7609], ["O", 0.5755, 0.8262, 0.7374], ["B", 0.0109, 0.5741, 0.6767], ["O", 0.1506, 0.3273, 0.9637], ["Ta", 0.5781, 0.2913, 0.8856], ["O", 0.8448, 0.6559, 0.9652], ["B", 0.309, 0.3984, 0.7906], ["O", 0.9839, 0.6779, 0.9185], ["O", 0.4284, 0.5751, 0.7284], ["Ta", 0.0612, 0.0913, 0.8679], ["B", 0.2809, 0.6032, 0.815], ["O", 0.3324, 0.3128, 0.8098], ["Ta", 0.2207, 0.4474, 0.7295], ["O", 0.2032, 0.6497, 0.7994], ["B", 0.3827, 0.3885, 0.8653], ["O", 0.3208, 0.6809, 0.9637], ["O", 0.9861, 0.4805, 0.9632], ["Ta", 0.3055, 0.8722, 0.6747], ["O", 0.1671, 0.8239, 0.9647], ["O", 0.6856, 0.3603, 0.9639], ["O", 0.4461, 0.3053, 0.8613], ["O", 0.4339, 0.8721, 0.7042], ["B", 0.5258, 0.915, 0.7281], ["O", 0.6486, 0.4118, 0.6953], ["O", 0.8148, 0.5947, 0.8288], ["O", 0.1773, 0.8577, 0.6426], ["Ta", 0.9644, 0.8667, 0.7427], ["B", 0.1719, 0.9462, 0.7868], ["O", 0.7385, 0.0216, 0.7849], ["B", 0.9861, 0.4484, 0.8878], ["O", 0.9986, 0.1734, 0.9087], ["O", 0.9602, 0.535, 0.787], ["O", 0.0756, 0.8656, 0.8085], ["O", 0.7128, 0.8125, 0.8105], ["O", 0.9631, 0.3362, 0.8173], ["B", 0.7699, 0.387, 0.7039], ["O", 0.5046, 0.4882, 0.6451], ["O", 0.6932, 0.8415, 0.9627], ["Ta", 0.0042, 0.2976, 0.9352], ["O", 0.2836, 0.0832, 0.7922], ["B", 0.0177, 0.1229, 0.7065], ["O", 0.3863, 0.752, 0.9047], ["O", 0.9076, 0.5102, 0.6973], ["O", 0.1077, 0.0178, 0.9023], ["O", 0.3413, 0.5306, 0.8022], ["Ta", 0.8739, 0.781, 0.8164], ["B", 0.4772, 0.5399, 0.9361], ["O", 0.3488, 0.1802, 0.9656], ["O", 0.2553, 0.3544, 0.7629], ["O", 0.6384, 0.7232, 0.6976], ["O", 0.9744, 0.9795, 0.646], ["O", 0.8057, 0.1845, 0.6439], ["B", 0.2456, 0.5097, 0.6596], ["O", 0.8251, 0.6907, 0.6467], ["B", 0.6616, 0.8984, 0.8012], ["O", 0.8535, 0.7406, 0.7726], ["Ta", 0.3409, 0.8375, 0.9376], ["O", 0.3407, 0.265, 0.6976], ["O", 0.7011, 0.2833, 0.7975], ["O", 0.3542, 0.497, 0.9225], ["Ta", 0.3191, 0.5698, 0.8837], ["O", 0.0734, 0.2641, 0.7131], ["O", 0.6065, 0.6511, 0.9288], ["O", 0.1883, 0.3776, 0.6451], ["B", 0.0963, 0.5713, 0.7785], ["O", 0.9984, 0.5177, 0.6476], ["O", 0.1341, 0.5347, 0.7515], ["Ta", 0.4965, 0.3411, 0.6693], ["O", 0.4682, 0.5374, 0.8681], ["O", 0.9293, 0.9067, 0.8522], ["B", 0.2508, 0.118, 0.7016], ["O", 0.0362, 0.9882, 0.9648], ["O", 0.4737, 0.4468, 0.9615], ["B", 0.5213, 0.0096, 0.8712], ["O", 0.2979, 0.0239, 0.695], ["O", 0.9543, 0.1769, 0.8531], ["O", 0.6993, 0.3136, 0.8543], ["O", 0.4854, 0.9855, 0.962], ["O", 0.5367, 0.0957, 0.8946], ["O", 0.9059, 0.7825, 0.7055], ["O", 0.1385, 0.6958, 0.6857], ["B", 0.4243, 0.2955, 0.9478], ["O", 0.8517, 0.1779, 0.9622], ["O", 0.2916, 0.626, 0.8456], ["O", 0.9328, 0.0125, 0.7565]]}, "definitions": "The barrier for holes is the channel's valence edge less the insulator's, and that for electrons is the insulator's conduction edge less the channel's. By our own rule, the glass's valence edge passes over one filled level for every 20 anions, which in oxides usually puts it 0.2 to 0.7 eV under the highest, and with nitrogen can put it further. Its conduction edge passes over up to as many empty levels that are spread over fewer than ten atoms.", "notes_on_the_results": {"known_limit": "Against 12 measured cases on GaN and SiC, ten of this method's conduction edges were within about 0.8 eV, as often high as low. MgO's was about 3 eV too low, and that of an oxide of Al and Ti 1.5 eV too high. So a change in the barrier for electrons between insulators was no better than predicting none. "}, "run_times": ["r²SCAN and HSE06 on the channel's crystal (8 atoms): 8 s on 16 vCPUs (Intel Xeon).", "melt, quench and vibrations of the glass with PET-MAD, 6 runs (116 atoms): 1,143 to 2,749 s each on 4 vCPUs (AMD EPYC, Intel Xeon).", "r²SCAN relaxation of the glass in the DFT code, 6 runs (116 atoms): 215 to 746 s each on 16 vCPUs (AMD EPYC, Intel Xeon).", "levels of the glass in the DFT code, once with HSE06 and twice with dielectric-dependent PBE0, 6 runs (116 atoms): 225 to 488 s each on 16 vCPUs (AMD EPYC, Intel Xeon).", "melt and quench of the insulator on the channel with PET-MAD, 10 runs (290 atoms): 1,222 to 2,003 s each on 16 vCPUs (AMD EPYC).", "r²SCAN relaxation of the stack in the DFT code, 10 runs (386 atoms): 206 to 440 s each on 16 vCPUs (AMD EPYC, Intel Xeon)."]}